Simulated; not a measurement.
{"formula": "MoFe3Pt4", "space_group": "Pmma", "property": "magnetocrystalline anisotropy and orbital moments", "method": {"name": "r²SCAN with spin–orbit coupling, in the projected form, by second variation, summed by tetrahedra, without the spins' canting", "program": "dft", "known_error": "On 20 ferromagnetic metals in our tests, given their measured structures and orders, it had the measured easy direction for 16 and the anisotropy constant within a factor of two for 10, but another order can reverse its sign. r²SCAN has no unique form for spins that can tilt. On 60 random magnets with small cells, in the DFT code but with smearing, older PAW data and coarser k-meshes, the spin–orbit part in its multicollinear form, which we trust less, differed from the projected form's by a median of 21%, and had the other sign for 6."}, "notes": ["The anisotropy field is 2K/M, the magnetic hardness is √(K/μ₀M²), and the bound on the energy product is for a coercivity as large as that field.", "With so heavy an element, second variation can be a third off a self-consistent result.", "The anisotropy is for 0 K, and includes the dipolar energy. We haven't tested the orbital moments against measurements.", "An element's sites are numbered as they come in the structure.", "The remaining notes are on the crystal's structure and ground state.", "r²SCAN puts the magnetic metals Cr, Fe and Co too low in energy beside many of their compounds, so one that has been made can seem unstable, most of all where that element is among its competing phases.", "r²SCAN can give a metal moments that are too large, or that the real one lacks, and can choose the wrong order."], "values": {"anisotropy_constant_MJ_per_m3": 1.24, "anisotropy_energy_meV_per_magnetic_atom": 0.29, "easy_axis": "a", "hard_axis": "b", "direction_is_clear_of_the_k_point_error": true, "anisotropy_field_T": 3.2, "magnetic_hardness_parameter": 1.29, "bound_on_the_energy_product_kJ_per_m3": 187, "spin_magnetisation_T": 0.97, "orbital_moments_μB": {"spins along a": {"Mo": -0.015, "Fe1": 0.063, "Fe2": 0.071, "Fe3": 0.076, "Pt1": 0.032, "Pt2": 0.053}, "spins along c": {"Mo": -0.004, "Fe1": 0.056, "Fe2": 0.069, "Fe3": 0.079, "Pt1": 0.057, "Pt2": 0.028}}}, "structure": {"cell": {"a": 8.924, "b": 5.422, "c": 4.716}, "sites": [["Mo", "2a", 0, 0, 0], ["Fe", "2b", 0, 0.5, 0], ["Fe", "2e", 0.25, 0, 0.3359], ["Fe", "2f", 0.25, 0.5, 0.3424], ["Pt", "4h", 0, 0.2522, 0.5], ["Pt", "4k", 0.25, 0.2522, 0.85]], "relaxed_in": "r²SCAN", "starting_structure": "a calculated one from the Alexandria database"}, "ground_state": {"method": "r²SCAN", "program": "dft", "energy_above_hull_meV_per_atom": 48, "magnetic_order": "ferrimagnetic"}, "notes_on_the_results": {"notes": ["Spin–orbit coupling is added to the collinear state by second variation. In r²SCAN the spin moments within atomic spheres are Mo −0.70, Fe1 3.12, Fe2 3.23, Fe3 3.39, Pt1 0.23, Pt2 0.24 μB. The magnetic atoms are taken to be those of Fe1, Fe2 and Fe3.", "The easiest direction is a. Spins along c cost 0.293 meV per magnetic atom more, and along b, the hardest, 1.122. The barrier between the first two is K = 1.24 MJ/m³, to within about 0.14 from the k-points and how they are summed.", "In meV per magnetic atom, the energy along c less that along a is made of +0.219 from spin–orbit coupling in second variation with smearing, +0.068 from removing the smearing and +0.006 from the dipolar fields between the atoms (without a sample's shape). Half the change in each element's spin–orbit energy is Mo −0.038, Fe +0.052, Pt +0.124. That splits what two elements cause together equally between them, and would add up to the first part if second order were exact. Here the shares add up to +0.138, which is far from it, so they are at best a rough guide to which element causes the anisotropy.", "Orbital moments are means over a site's atoms, projected on orthogonalised (Löwdin) atomic orbitals, in second variation, and positive where parallel to the atom's spin.", "The dipolar part is summed over the spin density of the run without spin–orbit coupling. It leaves out each atom's field on itself, taking an atom to be all the points that lie nearest to it. With touching spheres as the atoms, it would be +0.005 meV per magnetic atom, in place of +0.006.", "In its projected form, r²SCAN sees the spin density only along the direction that is being tested, so a tilt of the spins away from that direction has no exchange field. Symmetry lets the spins cant when they lie along some of these directions. The projected form leaves out the energy of that canting, which can exceed the whole anisotropy, and reverse its sign.", "The finest k-mesh has 5,184 points. The directions' energies are summed on it by tetrahedra, which have no smearing but converge more slowly with the k-mesh. The density, the spin and orbital moments and the elements' shares have a Gaussian smearing of 0.1 eV. The PAW data and the cutoff, of 627 eV, are the defaults of the DFT code."]}, "run_times": {"this_property": ["r²SCAN single point (16 atoms, 192 k-points, spin-polarised): 93 s on 8 vCPUs (Intel Xeon).", "NumPy and SciPy, dipolar sum over the spin density: 15 s on 8 vCPUs (Intel Xeon).", "r²SCAN single point with force-theorem magnetic anisotropy, continued from the converged state, 2 runs (16 atoms, 192 k-points, spin-polarised): 17 min (1,536-point k-mesh for the non-self-consistent bands) and 40 min (5,184-point k-mesh for the non-self-consistent bands) on 8 vCPUs (Intel Xeon).", "Together these used 7.8 vCPU-hours."]}}